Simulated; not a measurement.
{"material": "amorphous Be₂Ga₂O₅ on 4H-SiC", "family": "amorphous insulators on GaN and silicon carbide", "design": {"channel": "4H-SiC", "host": "Be", "guest": "Ga", "share": 0.5, "nitrogen": 0}, "what": "one periodic stack of amorphous Be₂Ga₂O₅ and 4H-SiC(0001), with two interfaces", "formula": "Be28Ga28C120H24O82Si120", "method": "Quenched from the melt with the learned potential PET-MAD, and partly relaxed in r²SCAN with the channel's inner planes held. The barriers use this stack's line-up, HSE06 edges for the channel, and dielectric-dependent PBE0 edges for the vibrating glass. The channel is two mirrored halves, whose backs are capped with hydrogen and face each other across a gap.", "check_against_measurements": {"summary": "Barriers for holes were compared with 18 photoemission values from three groups, mostly of simple oxides on GaN. A change of insulator within one group's values was 0.63 eV off, against 1.03 eV for predicting no change, but among the metal oxides alone it was hardly better than predicting no change. Barriers for electrons failed the same check (1.6 eV off, no better than no change), and oxynitrides, the interface's own dipole and the other properties are unchecked.", "properties": {"barrier for holes": {"bar": "missed, with an error in a change of 0.63 eV, where 0.5 was allowed and predicting no change gives 1.03", "least_change_taken_as_resolved": "0.65 eV"}}, "failed": {"barrier for electrons": "an error in a change of 1.63 eV, against a bar of 0.50 and 1.60 for predicting no change"}}, "known_limit": "Against 12 measured cases on GaN and SiC, ten of this method's conduction edges were within about 0.8 eV, as often high as low. MgO's was about 3 eV too low, and that of an oxide of Al and Ti 1.5 eV too high. So a change in the barrier for electrons between insulators was no better than predicting none.", "caveats": ["By our own rule, a cell is partly crystallised if its cations' strongest Bragg peak is over half a perfect crystal's. Glassy ones have 0.15 to 0.4 of it, and some lie between.", "The hybrid's gaps of these glasses can miss those of real films by about 2 eV either way. Silica's is 9.9 eV against a measured 8.9 (Afanas'ev and Stesmans, 2000), and MgO's barriers on GaN are 2.3 eV for holes and 0.1 for electrons, against a measured 1.2 and 2.8 (Supardan and colleagues, 2019)."], "quench_ps": 13.8, "partly_crystallised": false, "strongest_bragg_peak_of_the_cations": 0.294, "barriers_ev": {"electrons": 0.319, "holes": 2.502}, "r2scan_gap_at_one_k_point_ev": 2.443, "largest_force_left_ev_angstrom": 0.106, "structure_from_learned_potential": {"lattice_angstrom": [[9.228, 5.328, 0.0], [-9.228, 5.328, 0.0], [0.0, 0.0, 45.879]], "sites_fractional": [["Si", 0.9904, 0.4977, 0.5986], ["Si", 0.1585, 0.836, 0.5963], ["Si", 0.9911, 0.9994, 0.5979], ["Si", 0.1651, 0.342, 0.5977], ["Si", 0.3364, 0.667, 0.597], ["Si", 0.3327, 0.1692, 0.5955], ["Si", 0.4924, 0.496, 0.5974], ["Si", 0.6634, 0.841, 0.5969], ["Si", 0.4919, 0.9973, 0.5962], ["Si", 0.663, 0.336, 0.598], ["Si", 0.8283, 0.67, 0.598], ["Si", 0.8357, 0.1685, 0.5965], ["C", 0.1638, 0.667, 0.5862], ["C", 0.3281, 0.0001, 0.5827], ["C", 0.1623, 0.1692, 0.5856], ["C", 0.3311, 0.5007, 0.5827], ["C", 0.4965, 0.8351, 0.5825], ["C", 0.4985, 0.3347, 0.5826], ["C", 0.6601, 0.6682, 0.5853], ["C", 0.8305, 0.0014, 0.5825], ["C", 0.664, 0.1669, 0.5853], ["C", 0.8288, 0.5026, 0.5841], ["C", 0.9941, 0.8349, 0.5829], ["C", 0.9981, 0.3367, 0.5833], ["Si", 0.1659, 0.6663, 0.5432], ["Si", 0.3325, 0.9998, 0.5418], ["Si", 0.1655, 0.1671, 0.543], ["Si", 0.333, 0.4999, 0.5421], ["Si", 0.4995, 0.8335, 0.5419], ["Si", 0.5002, 0.334, 0.5421], ["Si", 0.6655, 0.6668, 0.5431], ["Si", 0.833, 1.0, 0.542], ["Si", 0.6663, 0.1668, 0.5429], ["Si", 0.8326, 0.5006, 0.5428], ["Si", 0.9987, 0.8336, 0.5422], ["Si", 0.9999, 0.3341, 0.5424], ["C", 0.1667, 0.5, 0.5288], ["C", 0.3333, 0.8333, 0.5288], ["C", 0.1667, 1.0, 0.5288], ["C", 0.3333, 0.3333, 0.5288], ["C", 0.5, 0.6667, 0.5288], ["C", 0.5, 0.1667, 0.5288], ["C", 0.6667, 0.5, 0.5288], ["C", 0.8333, 0.8333, 0.5288], ["C", 0.6667, 1.0, 0.5288], ["C", 0.8333, 0.3333, 0.5288], ["C", 0.0, 0.6667, 0.5288], ["C", 0.0, 0.1667, 0.5288], ["Si", 0.1667, 0.5, 0.4876], ["Si", 0.3333, 0.8333, 0.4876], ["Si", 0.1667, 1.0, 0.4876], ["Si", 0.3333, 0.3333, 0.4876], ["Si", 0.5, 0.6667, 0.4876], ["Si", 0.5, 0.1667, 0.4876], ["Si", 0.6667, 0.5, 0.4876], ["Si", 0.8333, 0.8333, 0.4876], ["Si", 0.6667, 1.0, 0.4876], ["Si", 0.8333, 0.3333, 0.4876], ["Si", 0.0, 0.6667, 0.4876], ["Si", 0.0, 0.1667, 0.4876], ["C", 0.1667, 0.6667, 0.4738], ["C", 0.3333, 0.0, 0.4738], ["C", 0.1667, 0.1667, 0.4738], ["C", 0.3333, 0.5, 0.4738], ["C", 0.5, 0.8333, 0.4738], ["C", 0.5, 0.3333, 0.4738], ["C", 0.6667, 0.6667, 0.4738], ["C", 0.8333, 0.0, 0.4738], ["C", 0.6667, 0.1667, 0.4738], ["C", 0.8333, 0.5, 0.4738], ["C", 0.0, 0.8333, 0.4738], ["C", 0.0, 0.3333, 0.4738], ["Si", 0.1667, 0.6667, 0.4327], ["Si", 0.3333, 0.0, 0.4327], ["Si", 0.1667, 0.1667, 0.4327], ["Si", 0.3333, 0.5, 0.4327], ["Si", 0.5, 0.8333, 0.4327], ["Si", 0.5, 0.3333, 0.4327], ["Si", 0.6667, 0.6667, 0.4327], ["Si", 0.8333, 0.0, 0.4327], ["Si", 0.6667, 0.1667, 0.4327], ["Si", 0.8333, 0.5, 0.4327], ["Si", 0.0, 0.8333, 0.4327], ["Si", 0.0, 0.3333, 0.4327], ["C", 1.0, 0.5, 0.4191], ["C", 0.1667, 0.8333, 0.4191], ["C", 0.0, 0.0, 0.4191], ["C", 0.1667, 0.3333, 0.4191], ["C", 0.3333, 0.6667, 0.4191], ["C", 0.3333, 0.1667, 0.4191], ["C", 0.5, 0.5, 0.4191], ["C", 0.6667, 0.8333, 0.4191], ["C", 0.5, 1.0, 0.4191], ["C", 0.6667, 0.3333, 0.4191], ["C", 0.8333, 0.6667, 0.4191], ["C", 0.8333, 0.1667, 0.4191], ["Si", 1.0, 0.5, 0.3778], ["Si", 0.1667, 0.8333, 0.3778], ["Si", 0.0, 0.0, 0.3778], ["Si", 0.1667, 0.3333, 0.3778], ["Si", 0.3333, 0.6667, 0.3778], ["Si", 0.3333, 0.1667, 0.3778], ["Si", 0.5, 0.5, 0.3778], ["Si", 0.6667, 0.8333, 0.3778], ["Si", 0.5, 1.0, 0.3778], ["Si", 0.6667, 0.3333, 0.3778], ["Si", 0.8333, 0.6667, 0.3778], ["Si", 0.8333, 0.1667, 0.3778], ["C", 0.1667, 0.6667, 0.3641], ["C", 0.3333, 0.0, 0.3641], ["C", 0.1667, 0.1667, 0.3641], ["C", 0.3333, 0.5, 0.3641], ["C", 0.5, 0.8333, 0.3641], ["C", 0.5, 0.3333, 0.3641], ["C", 0.6667, 0.6667, 0.3641], ["C", 0.8333, 0.0, 0.3641], ["C", 0.6667, 0.1667, 0.3641], ["C", 0.8333, 0.5, 0.3641], ["C", 0.0, 0.8333, 0.3641], ["C", 0.0, 0.3333, 0.3641], ["H", 0.1667, 0.6667, 0.3407], ["H", 0.3333, 0.0, 0.3407], ["H", 0.1667, 0.1667, 0.3407], ["H", 0.3333, 0.5, 0.3407], ["H", 0.5, 0.8333, 0.3407], ["H", 0.5, 0.3333, 0.3407], ["H", 0.6667, 0.6667, 0.3407], ["H", 0.8333, 0.0, 0.3407], ["H", 0.6667, 0.1667, 0.3407], ["H", 0.8333, 0.5, 0.3407], ["H", 0.0, 0.8333, 0.3407], ["H", 0.0, 0.3333, 0.3407], ["Si", 0.0064, 0.5035, 1.0], ["Si", 0.176, 0.8362, 0.0008], ["Si", 0.0007, 0.0023, 0.0002], ["Si", 0.1664, 0.3342, 0.9985], ["Si", 0.3402, 0.671, 0.9996], ["Si", 0.3321, 0.1647, 0.9989], ["Si", 0.5054, 0.5016, 0.999], ["Si", 0.6735, 0.8369, 0.0], ["Si", 0.5037, 0.0006, 0.9993], ["Si", 0.6663, 0.3336, 0.9998], ["Si", 0.8444, 0.6704, 0.999], ["Si", 0.8353, 0.1696, 0.001], ["C", 0.1722, 0.6676, 0.0141], ["C", 0.3386, 0.0025, 0.0137], ["C", 0.1686, 0.1693, 0.0132], ["C", 0.3373, 0.5016, 0.0121], ["C", 0.5049, 0.8354, 0.0139], ["C", 0.5005, 0.334, 0.0128], ["C", 0.6735, 0.6679, 0.0127], ["C", 0.8351, 0.0029, 0.0143], ["C", 0.6673, 0.1679, 0.0135], ["C", 0.8363, 0.5, 0.0129], ["C", 0.0069, 0.8365, 0.0135], ["C", 0.0028, 0.3361, 0.0137], ["Si", 0.1678, 0.6666, 0.055], ["Si", 0.3342, 0.0004, 0.0547], ["Si", 0.1671, 0.1673, 0.0544], ["Si", 0.334, 0.5002, 0.0542], ["Si", 0.5007, 0.8337, 0.0548], ["Si", 0.4999, 0.3336, 0.0545], ["Si", 0.668, 0.6667, 0.0544], ["Si", 0.8334, 0.0004, 0.0551], ["Si", 0.6663, 0.1666, 0.0548], ["Si", 0.8337, 0.4999, 0.0545], ["Si", 0.0012, 0.8338, 0.0547], ["Si", 0.0007, 0.334, 0.0548], ["C", 0.1667, 0.5, 0.0685], ["C", 0.3333, 0.8333, 0.0685], ["C", 0.1667, 1.0, 0.0685], ["C", 0.3333, 0.3333, 0.0685], ["C", 0.5, 0.6667, 0.0685], ["C", 0.5, 0.1667, 0.0685], ["C", 0.6667, 0.5, 0.0685], ["C", 0.8333, 0.8333, 0.0685], ["C", 0.6667, 1.0, 0.0685], ["C", 0.8333, 0.3333, 0.0685], ["C", 0.0, 0.6667, 0.0685], ["C", 0.0, 0.1667, 0.0685], ["Si", 0.1667, 0.5, 0.1098], ["Si", 0.3333, 0.8333, 0.1098], ["Si", 0.1667, 1.0, 0.1098], ["Si", 0.3333, 0.3333, 0.1098], ["Si", 0.5, 0.6667, 0.1098], ["Si", 0.5, 0.1667, 0.1098], ["Si", 0.6667, 0.5, 0.1098], ["Si", 0.8333, 0.8333, 0.1098], ["Si", 0.6667, 1.0, 0.1098], ["Si", 0.8333, 0.3333, 0.1098], ["Si", 0.0, 0.6667, 0.1098], ["Si", 0.0, 0.1667, 0.1098], ["C", 0.1667, 0.6667, 0.1235], ["C", 0.3333, 0.0, 0.1235], ["C", 0.1667, 0.1667, 0.1235], ["C", 0.3333, 0.5, 0.1235], ["C", 0.5, 0.8333, 0.1235], ["C", 0.5, 0.3333, 0.1235], ["C", 0.6667, 0.6667, 0.1235], ["C", 0.8333, 0.0, 0.1235], ["C", 0.6667, 0.1667, 0.1235], ["C", 0.8333, 0.5, 0.1235], ["C", 0.0, 0.8333, 0.1235], ["C", 0.0, 0.3333, 0.1235], ["Si", 0.1667, 0.6667, 0.1647], ["Si", 0.3333, 0.0, 0.1647], ["Si", 0.1667, 0.1667, 0.1647], ["Si", 0.3333, 0.5, 0.1647], ["Si", 0.5, 0.8333, 0.1647], ["Si", 0.5, 0.3333, 0.1647], ["Si", 0.6667, 0.6667, 0.1647], ["Si", 0.8333, 0.0, 0.1647], ["Si", 0.6667, 0.1667, 0.1647], ["Si", 0.8333, 0.5, 0.1647], ["Si", 0.0, 0.8333, 0.1647], ["Si", 0.0, 0.3333, 0.1647], ["C", 1.0, 0.5, 0.1782], ["C", 0.1667, 0.8333, 0.1782], ["C", 0.0, 0.0, 0.1782], ["C", 0.1667, 0.3333, 0.1782], ["C", 0.3333, 0.6667, 0.1782], ["C", 0.3333, 0.1667, 0.1782], ["C", 0.5, 0.5, 0.1782], ["C", 0.6667, 0.8333, 0.1782], ["C", 0.5, 1.0, 0.1782], ["C", 0.6667, 0.3333, 0.1782], ["C", 0.8333, 0.6667, 0.1782], ["C", 0.8333, 0.1667, 0.1782], ["Si", 1.0, 0.5, 0.2195], ["Si", 0.1667, 0.8333, 0.2195], ["Si", 0.0, 0.0, 0.2195], ["Si", 0.1667, 0.3333, 0.2195], ["Si", 0.3333, 0.6667, 0.2195], ["Si", 0.3333, 0.1667, 0.2195], ["Si", 0.5, 0.5, 0.2195], ["Si", 0.6667, 0.8333, 0.2195], ["Si", 0.5, 1.0, 0.2195], ["Si", 0.6667, 0.3333, 0.2195], ["Si", 0.8333, 0.6667, 0.2195], ["Si", 0.8333, 0.1667, 0.2195], ["C", 0.1667, 0.6667, 0.2333], ["C", 0.3333, 0.0, 0.2333], ["C", 0.1667, 0.1667, 0.2333], ["C", 0.3333, 0.5, 0.2333], ["C", 0.5, 0.8333, 0.2333], ["C", 0.5, 0.3333, 0.2333], ["C", 0.6667, 0.6667, 0.2333], ["C", 0.8333, 0.0, 0.2333], ["C", 0.6667, 0.1667, 0.2333], ["C", 0.8333, 0.5, 0.2333], ["C", 0.0, 0.8333, 0.2333], ["C", 0.0, 0.3333, 0.2333], ["H", 0.1667, 0.6667, 0.2566], ["H", 0.3333, 0.0, 0.2566], ["H", 0.1667, 0.1667, 0.2566], ["H", 0.3333, 0.5, 0.2566], ["H", 0.5, 0.8333, 0.2566], ["H", 0.5, 0.3333, 0.2566], ["H", 0.6667, 0.6667, 0.2566], ["H", 0.8333, 0.0, 0.2566], ["H", 0.6667, 0.1667, 0.2566], ["H", 0.8333, 0.5, 0.2566], ["H", 0.0, 0.8333, 0.2566], ["H", 0.0, 0.3333, 0.2566], ["Ga", 0.0121, 0.3544, 0.9423], ["O", 0.1506, 0.3366, 0.9631], ["O", 0.1325, 0.8777, 0.8742], ["Ga", 0.9878, 0.9928, 0.8106], ["O", 0.2599, 0.6691, 0.7554], ["O", 0.8254, 0.3185, 0.7379], ["O", 0.9973, 0.908, 0.7762], ["Be", 0.6714, 0.264, 0.7295], ["O", 0.3631, 0.3002, 0.919], ["Ga", 0.5001, 0.6889, 0.6951], ["O", 0.5873, 0.9704, 0.8701], ["Ga", 0.4553, 0.9634, 0.8158], ["Be", 0.2611, 0.5364, 0.8571], ["O", 0.0256, 0.7192, 0.9193], ["O", 0.5647, 0.1152, 0.7147], ["O", 0.8625, 0.1643, 0.6318], ["Be", 0.9457, 0.7586, 0.7595], ["O", 0.5508, 0.4284, 0.8177], ["O", 0.6045, 0.3661, 0.7239], ["Ga", 0.7682, 0.5223, 0.8797], ["O", 0.1174, 0.4416, 0.8396], ["Be", 0.5504, 0.8019, 0.8097], ["Be", 0.6201, 0.4139, 0.6916], ["O", 0.1799, 0.036, 0.8142], ["O", 0.6605, 0.8781, 0.6322], ["O", 0.2487, 0.4157, 0.7366], ["Be", 0.3191, 0.7749, 0.7801], ["O", 0.6512, 0.3425, 0.6335], ["Be", 0.8112, 0.0065, 0.6475], ["Ga", 0.1183, 0.3466, 0.8056], ["O", 0.821, 0.2185, 0.8632], ["O", 0.9663, 0.6224, 0.7675], ["Ga", 0.1054, 0.6695, 0.7382], ["O", 0.5007, 0.9941, 0.9631], ["O", 0.6876, 0.393, 0.776], ["O", 0.8346, 0.1841, 0.9653], ["Be", 0.851, 0.6762, 0.9305], ["Ga", 0.2466, 0.0352, 0.8511], ["Be", 0.7982, 0.6681, 0.6701], ["Ga", 0.658, 0.5115, 0.7519], ["Be", 0.2535, 0.1507, 0.9351], ["O", 0.8828, 0.6748, 0.964], ["O", 0.9611, 0.9987, 0.7159], ["O", 0.7078, 0.5329, 0.9174], ["Ga", 0.4628, 0.38, 0.8529], ["Be", 0.2175, 0.4021, 0.7036], ["O", 0.0725, 0.2711, 0.6888], ["Be", 0.0524, 0.8835, 0.9042], ["Be", 0.3397, 0.5044, 0.6475], ["O", 0.6394, 0.9793, 0.8114], ["Be", 0.9211, 0.3882, 0.7108], ["O", 0.0215, 0.5204, 0.9635], ["O", 0.3285, 0.1578, 0.9639], ["O", 0.2854, 0.1309, 0.7414], ["O", 0.4623, 0.4624, 0.6329], ["Ga", 0.7847, 0.0547, 0.8399], ["Be", 0.3461, 0.4336, 0.7624], ["Ga", 0.3175, 0.9994, 0.6499], ["Be", 0.4933, 0.8337, 0.6447], ["O", 0.3363, 0.9337, 0.7824], ["O", 0.6528, 0.3223, 0.9634], ["O", 0.9711, 0.1575, 0.8149], ["O", 0.104, 0.8384, 0.7361], ["Ga", 0.1507, 0.7214, 0.8893], ["O", 0.9615, 0.9789, 0.6337], ["Ga", 0.458, 0.8105, 0.891], ["O", 0.0768, 0.5102, 0.7179], ["Be", 0.0421, 0.6836, 0.9524], ["O", 0.8228, 0.3991, 0.8167], ["O", 0.5565, 0.7209, 0.9079], ["Ga", 0.9349, 0.4095, 0.8478], ["Ga", 0.2412, 0.3135, 0.8921], ["O", 0.6761, 0.8321, 0.9645], ["Be", 0.8081, 0.4229, 0.6574], ["O", 0.511, 0.5309, 0.7649], ["O", 0.8561, 0.8106, 0.9123], ["Ga", 0.4125, 0.169, 0.7113], ["Ga", 0.9956, 0.3265, 0.6562], ["Be", 0.8974, 0.2203, 0.8973], ["O", 0.9627, 0.8063, 0.6781], ["O", 0.1743, 0.3791, 0.6334], ["O", 0.7987, 0.6983, 0.7418], ["O", 0.2856, 0.2144, 0.8628], ["O", 0.4585, 0.9648, 0.6323], ["O", 0.2725, 0.0119, 0.6873], ["Be", 0.4877, 0.325, 0.6458], ["Ga", 0.5472, 0.3626, 0.9342], ["O", 0.9606, 0.4701, 0.6338], ["Ga", 0.5191, 0.6802, 0.9472], ["O", 0.4808, 0.8392, 0.6782], ["O", 0.5591, 0.185, 0.914], ["O", 0.0817, 0.3234, 0.9028], ["O", 0.5913, 0.6876, 0.8155], ["Be", 0.7025, 0.7236, 0.8965], ["O", 0.9529, 0.5578, 0.8712], ["O", 0.1909, 0.8191, 0.9652], ["O", 0.8549, 0.3166, 0.9183], ["O", 0.5151, 0.5104, 0.9622], ["O", 0.8435, 0.6945, 0.633], ["O", 0.3427, 0.5178, 0.6825], ["O", 0.6783, 0.7025, 0.6859], ["O", 0.8345, 0.9049, 0.8377], ["O", 0.3603, 0.6917, 0.9631], ["O", 0.306, 0.4136, 0.7957], ["Be", 0.7114, 0.7386, 0.8387], ["O", 0.6121, 0.8384, 0.7252], ["O", 0.1174, 0.0445, 0.9161], ["O", 0.4366, 0.0723, 0.8443], ["O", 0.4729, 0.3012, 0.6792], ["O", 0.3752, 0.6688, 0.6321], ["O", 0.8599, 0.3399, 0.6795], ["O", 0.617, 0.3469, 0.8663], ["O", 0.8314, 0.0643, 0.9089], ["Be", 0.6765, 0.4012, 0.809], ["Ga", 0.5903, 0.1527, 0.8754], ["Ga", 0.6214, 0.9887, 0.7011], ["Be", 0.3474, 0.8517, 0.9494], ["Be", 0.9834, 0.8419, 0.6451], ["Ga", 0.0897, 0.9354, 0.7047], ["O", 0.9895, 0.0004, 0.9657], ["O", 0.3564, 0.1712, 0.6312], ["Be", 0.9518, 0.116, 0.6972], ["Ga", 0.9237, 0.997, 0.9298], ["O", 0.2827, 0.6793, 0.8705], ["O", 0.7617, 0.513, 0.677], ["Ga", 0.8815, 0.4231, 0.7753], ["Ga", 0.6883, 0.1833, 0.9411], ["Ga", 0.208, 0.9983, 0.7717], ["O", 0.7978, 0.0401, 0.6816], ["O", 0.0498, 0.4096, 0.7755], ["O", 0.1463, 0.8614, 0.632], ["O", 0.7068, 0.6514, 0.8663], ["Be", 0.1618, 0.4888, 0.7484], ["O", 0.3303, 0.829, 0.9155], ["Be", 0.4946, 0.5247, 0.8005], ["O", 0.3919, 0.7656, 0.8084], ["O", 0.3627, 0.4754, 0.8671], ["Ga", 0.7792, 0.8259, 0.7176]]}, "structure_after_r2scan": {"lattice_angstrom": [[9.228, 5.328, 0.0], [-9.228, 5.328, 0.0], [0.0, 0.0, 45.879]], "sites_fractional": [["Si", 0.9914, 0.4957, 0.5987], ["Si", 0.1604, 0.8349, 0.5965], ["Si", 0.9926, 0.9977, 0.5978], ["Si", 0.1666, 0.3403, 0.5977], ["Si", 0.3372, 0.6654, 0.5974], ["Si", 0.334, 0.168, 0.5959], ["Si", 0.494, 0.4945, 0.5976], ["Si", 0.6646, 0.8386, 0.597], ["Si", 0.4938, 0.9958, 0.5965], ["Si", 0.6639, 0.3341, 0.5981], ["Si", 0.83, 0.668, 0.5979], ["Si", 0.8368, 0.1666, 0.5968], ["C", 0.1648, 0.6657, 0.5864], ["C", 0.3299, 0.9992, 0.5829], ["C", 0.1637, 0.1678, 0.5857], ["C", 0.3323, 0.4996, 0.5828], ["C", 0.4976, 0.8335, 0.5827], ["C", 0.4991, 0.3332, 0.5827], ["C", 0.6617, 0.6666, 0.5854], ["C", 0.8315, 0.9999, 0.5825], ["C", 0.6654, 0.1653, 0.5855], ["C", 0.83, 0.501, 0.5841], ["C", 0.9956, 0.8335, 0.5829], ["C", 0.9991, 0.335, 0.5834], ["Si", 0.1661, 0.666, 0.5433], ["Si", 0.3328, 0.9997, 0.542], ["Si", 0.1658, 0.1669, 0.5431], ["Si", 0.3332, 0.4998, 0.5422], ["Si", 0.4997, 0.8332, 0.542], ["Si", 0.5002, 0.3337, 0.5422], ["Si", 0.6655, 0.6664, 0.5431], ["Si", 0.8331, 0.9997, 0.542], ["Si", 0.6665, 0.1663, 0.543], ["Si", 0.8327, 0.5002, 0.5429], ["Si", 0.999, 0.8333, 0.5423], ["Si", 1.0, 0.3338, 0.5425], ["C", 0.1667, 0.5, 0.5288], ["C", 0.3333, 0.8333, 0.5288], ["C", 0.1667, 1.0, 0.5288], ["C", 0.3333, 0.3333, 0.5288], ["C", 0.5, 0.6667, 0.5288], ["C", 0.5, 0.1667, 0.5288], ["C", 0.6667, 0.5, 0.5288], ["C", 0.8333, 0.8333, 0.5288], ["C", 0.6667, 1.0, 0.5288], ["C", 0.8333, 0.3333, 0.5288], ["C", 0.0, 0.6667, 0.5288], ["C", 0.0, 0.1667, 0.5288], ["Si", 0.1667, 0.5, 0.4876], ["Si", 0.3333, 0.8333, 0.4876], ["Si", 0.1667, 1.0, 0.4876], ["Si", 0.3333, 0.3333, 0.4876], ["Si", 0.5, 0.6667, 0.4876], ["Si", 0.5, 0.1667, 0.4876], ["Si", 0.6667, 0.5, 0.4876], ["Si", 0.8333, 0.8333, 0.4876], ["Si", 0.6667, 1.0, 0.4876], ["Si", 0.8333, 0.3333, 0.4876], ["Si", 0.0, 0.6667, 0.4876], ["Si", 0.0, 0.1667, 0.4876], ["C", 0.1667, 0.6667, 0.4738], ["C", 0.3333, 0.0, 0.4738], ["C", 0.1667, 0.1667, 0.4738], ["C", 0.3333, 0.5, 0.4738], ["C", 0.5, 0.8333, 0.4738], ["C", 0.5, 0.3333, 0.4738], ["C", 0.6667, 0.6667, 0.4738], ["C", 0.8333, 0.0, 0.4738], ["C", 0.6667, 0.1667, 0.4738], ["C", 0.8333, 0.5, 0.4738], ["C", 0.0, 0.8333, 0.4738], ["C", 0.0, 0.3333, 0.4738], ["Si", 0.1667, 0.6667, 0.4327], ["Si", 0.3333, 0.0, 0.4327], ["Si", 0.1667, 0.1667, 0.4327], ["Si", 0.3333, 0.5, 0.4327], ["Si", 0.5, 0.8333, 0.4327], ["Si", 0.5, 0.3333, 0.4327], ["Si", 0.6667, 0.6667, 0.4327], ["Si", 0.8333, 0.0, 0.4327], ["Si", 0.6667, 0.1667, 0.4327], ["Si", 0.8333, 0.5, 0.4327], ["Si", 0.0, 0.8333, 0.4327], ["Si", 0.0, 0.3333, 0.4327], ["C", 1.0, 0.5, 0.4191], ["C", 0.1667, 0.8333, 0.4191], ["C", 0.0, 0.0, 0.4191], ["C", 0.1667, 0.3333, 0.4191], ["C", 0.3333, 0.6667, 0.4191], ["C", 0.3333, 0.1667, 0.4191], ["C", 0.5, 0.5, 0.4191], ["C", 0.6667, 0.8333, 0.4191], ["C", 0.5, 1.0, 0.4191], ["C", 0.6667, 0.3333, 0.4191], ["C", 0.8333, 0.6667, 0.4191], ["C", 0.8333, 0.1667, 0.4191], ["Si", 1.0, 0.5, 0.3778], ["Si", 0.1667, 0.8333, 0.3778], ["Si", 0.0, 0.0, 0.3778], ["Si", 0.1667, 0.3333, 0.3778], ["Si", 0.3333, 0.6667, 0.3778], ["Si", 0.3333, 0.1667, 0.3778], ["Si", 0.5, 0.5, 0.3778], ["Si", 0.6667, 0.8333, 0.3778], ["Si", 0.5, 1.0, 0.3778], ["Si", 0.6667, 0.3333, 0.3778], ["Si", 0.8333, 0.6667, 0.3778], ["Si", 0.8333, 0.1667, 0.3778], ["C", 0.1667, 0.6667, 0.3641], ["C", 0.3333, 0.0, 0.3641], ["C", 0.1667, 0.1667, 0.3641], ["C", 0.3333, 0.5, 0.3641], ["C", 0.5, 0.8333, 0.3641], ["C", 0.5, 0.3333, 0.3641], ["C", 0.6667, 0.6667, 0.3641], ["C", 0.8333, 0.0, 0.3641], ["C", 0.6667, 0.1667, 0.3641], ["C", 0.8333, 0.5, 0.3641], ["C", 0.0, 0.8333, 0.3641], ["C", 0.0, 0.3333, 0.3641], ["H", 0.1667, 0.6667, 0.3407], ["H", 0.3333, 0.0, 0.3407], ["H", 0.1667, 0.1667, 0.3407], ["H", 0.3333, 0.5, 0.3407], ["H", 0.5, 0.8333, 0.3407], ["H", 0.5, 0.3333, 0.3407], ["H", 0.6667, 0.6667, 0.3407], ["H", 0.8333, 0.0, 0.3407], ["H", 0.6667, 0.1667, 0.3407], ["H", 0.8333, 0.5, 0.3407], ["H", 0.0, 0.8333, 0.3407], ["H", 0.0, 0.3333, 0.3407], ["Si", 0.0036, 0.4997, 0.9997], ["Si", 0.173, 0.8334, 0.0008], ["Si", 0.9974, 0.0016, 0.998], ["Si", 0.1654, 0.3325, 0.9988], ["Si", 0.3376, 0.6679, 0.0006], ["Si", 0.333, 0.1641, 0.9994], ["Si", 0.5043, 0.4992, 0.9998], ["Si", 0.6698, 0.8343, 0.0003], ["Si", 0.5021, 0.9978, 1.0], ["Si", 0.6659, 0.3311, 0.0007], ["Si", 0.8427, 0.668, 0.9994], ["Si", 0.8334, 0.1662, 0.0019], ["C", 0.169, 0.6647, 0.0142], ["C", 0.3366, 0.0002, 0.0137], ["C", 0.1667, 0.1663, 0.0125], ["C", 0.3359, 0.4992, 0.0126], ["C", 0.5025, 0.8332, 0.0145], ["C", 0.5002, 0.3322, 0.0134], ["C", 0.6725, 0.6664, 0.0129], ["C", 0.8339, 1.0, 0.0141], ["C", 0.666, 0.1653, 0.0141], ["C", 0.8353, 0.4983, 0.0131], ["C", 0.0052, 0.8368, 0.0128], ["C", 0.0014, 0.3339, 0.0139], ["Si", 0.167, 0.6659, 0.055], ["Si", 0.3338, 0.9999, 0.0548], ["Si", 0.1663, 0.1663, 0.0541], ["Si", 0.3336, 0.4996, 0.0544], ["Si", 0.5004, 0.8335, 0.0551], ["Si", 0.4997, 0.3333, 0.0547], ["Si", 0.6681, 0.6666, 0.0545], ["Si", 0.8334, 0.9997, 0.0549], ["Si", 0.6659, 0.166, 0.0551], ["Si", 0.8336, 0.4995, 0.0546], ["Si", 0.001, 0.8346, 0.0543], ["Si", 0.0004, 0.3338, 0.0549], ["C", 0.1667, 0.5, 0.0685], ["C", 0.3333, 0.8333, 0.0685], ["C", 0.1667, 1.0, 0.0685], ["C", 0.3333, 0.3333, 0.0685], ["C", 0.5, 0.6667, 0.0685], ["C", 0.5, 0.1667, 0.0685], ["C", 0.6667, 0.5, 0.0685], ["C", 0.8333, 0.8333, 0.0685], ["C", 0.6667, 1.0, 0.0685], ["C", 0.8333, 0.3333, 0.0685], ["C", 0.0, 0.6667, 0.0685], ["C", 0.0, 0.1667, 0.0685], ["Si", 0.1667, 0.5, 0.1098], ["Si", 0.3333, 0.8333, 0.1098], ["Si", 0.1667, 1.0, 0.1098], ["Si", 0.3333, 0.3333, 0.1098], ["Si", 0.5, 0.6667, 0.1098], ["Si", 0.5, 0.1667, 0.1098], ["Si", 0.6667, 0.5, 0.1098], ["Si", 0.8333, 0.8333, 0.1098], ["Si", 0.6667, 1.0, 0.1098], ["Si", 0.8333, 0.3333, 0.1098], ["Si", 0.0, 0.6667, 0.1098], ["Si", 0.0, 0.1667, 0.1098], ["C", 0.1667, 0.6667, 0.1235], ["C", 0.3333, 0.0, 0.1235], ["C", 0.1667, 0.1667, 0.1235], ["C", 0.3333, 0.5, 0.1235], ["C", 0.5, 0.8333, 0.1235], ["C", 0.5, 0.3333, 0.1235], ["C", 0.6667, 0.6667, 0.1235], ["C", 0.8333, 0.0, 0.1235], ["C", 0.6667, 0.1667, 0.1235], ["C", 0.8333, 0.5, 0.1235], ["C", 0.0, 0.8333, 0.1235], ["C", 0.0, 0.3333, 0.1235], ["Si", 0.1667, 0.6667, 0.1647], ["Si", 0.3333, 0.0, 0.1647], ["Si", 0.1667, 0.1667, 0.1647], ["Si", 0.3333, 0.5, 0.1647], ["Si", 0.5, 0.8333, 0.1647], ["Si", 0.5, 0.3333, 0.1647], ["Si", 0.6667, 0.6667, 0.1647], ["Si", 0.8333, 0.0, 0.1647], ["Si", 0.6667, 0.1667, 0.1647], ["Si", 0.8333, 0.5, 0.1647], ["Si", 0.0, 0.8333, 0.1647], ["Si", 0.0, 0.3333, 0.1647], ["C", 1.0, 0.5, 0.1782], ["C", 0.1667, 0.8333, 0.1782], ["C", 0.0, 0.0, 0.1782], ["C", 0.1667, 0.3333, 0.1782], ["C", 0.3333, 0.6667, 0.1782], ["C", 0.3333, 0.1667, 0.1782], ["C", 0.5, 0.5, 0.1782], ["C", 0.6667, 0.8333, 0.1782], ["C", 0.5, 1.0, 0.1782], ["C", 0.6667, 0.3333, 0.1782], ["C", 0.8333, 0.6667, 0.1782], ["C", 0.8333, 0.1667, 0.1782], ["Si", 1.0, 0.5, 0.2195], ["Si", 0.1667, 0.8333, 0.2195], ["Si", 0.0, 0.0, 0.2195], ["Si", 0.1667, 0.3333, 0.2195], ["Si", 0.3333, 0.6667, 0.2195], ["Si", 0.3333, 0.1667, 0.2195], ["Si", 0.5, 0.5, 0.2195], ["Si", 0.6667, 0.8333, 0.2195], ["Si", 0.5, 1.0, 0.2195], ["Si", 0.6667, 0.3333, 0.2195], ["Si", 0.8333, 0.6667, 0.2195], ["Si", 0.8333, 0.1667, 0.2195], ["C", 0.1667, 0.6667, 0.2333], ["C", 0.3333, 0.0, 0.2333], ["C", 0.1667, 0.1667, 0.2333], ["C", 0.3333, 0.5, 0.2333], ["C", 0.5, 0.8333, 0.2333], ["C", 0.5, 0.3333, 0.2333], ["C", 0.6667, 0.6667, 0.2333], ["C", 0.8333, 0.0, 0.2333], ["C", 0.6667, 0.1667, 0.2333], ["C", 0.8333, 0.5, 0.2333], ["C", 0.0, 0.8333, 0.2333], ["C", 0.0, 0.3333, 0.2333], ["H", 0.1667, 0.6667, 0.2566], ["H", 0.3333, 0.0, 0.2566], ["H", 0.1667, 0.1667, 0.2566], ["H", 0.3333, 0.5, 0.2566], ["H", 0.5, 0.8333, 0.2566], ["H", 0.5, 0.3333, 0.2566], ["H", 0.6667, 0.6667, 0.2566], ["H", 0.8333, 0.0, 0.2566], ["H", 0.6667, 0.1667, 0.2566], ["H", 0.8333, 0.5, 0.2566], ["H", 0.0, 0.8333, 0.2566], ["H", 0.0, 0.3333, 0.2566], ["Ga", 0.0049, 0.3407, 0.943], ["O", 0.15, 0.3355, 0.9635], ["O", 0.1649, 0.8738, 0.8748], ["Ga", 0.0115, 0.9768, 0.8115], ["O", 0.2785, 0.6556, 0.7572], ["O", 0.8422, 0.3082, 0.738], ["O", 0.029, 0.8972, 0.7771], ["Be", 0.6896, 0.2584, 0.7288], ["O", 0.3612, 0.3019, 0.9203], ["Ga", 0.511, 0.6822, 0.6948], ["O", 0.6038, 0.9736, 0.8829], ["Ga", 0.4831, 0.9506, 0.8185], ["Be", 0.2762, 0.5337, 0.8552], ["O", 0.0301, 0.7188, 0.9185], ["O", 0.5805, 0.11, 0.7145], ["O", 0.8657, 0.1598, 0.6321], ["Be", 0.971, 0.7523, 0.7586], ["O", 0.5633, 0.4107, 0.8177], ["O", 0.6249, 0.3618, 0.7234], ["Ga", 0.7785, 0.5116, 0.8822], ["O", 0.1302, 0.436, 0.8389], ["Be", 0.5766, 0.7881, 0.8137], ["Be", 0.6336, 0.41, 0.6914], ["O", 0.2088, 0.0343, 0.8152], ["O", 0.6635, 0.8739, 0.6324], ["O", 0.2628, 0.4008, 0.737], ["Be", 0.3442, 0.7635, 0.7816], ["O", 0.6517, 0.3389, 0.6334], ["Be", 0.8178, 0.0005, 0.6471], ["Ga", 0.1332, 0.3301, 0.8065], ["O", 0.8327, 0.2143, 0.8629], ["O", 0.9876, 0.6136, 0.7669], ["Ga", 0.1305, 0.6615, 0.7385], ["O", 0.4999, 0.9896, 0.9635], ["O", 0.7076, 0.3906, 0.7755], ["O", 0.8295, 0.1778, 0.9663], ["Be", 0.8328, 0.6645, 0.9327], ["Ga", 0.2751, 0.033, 0.8519], ["Be", 0.8063, 0.6614, 0.6694], ["Ga", 0.6777, 0.5076, 0.7513], ["Be", 0.2607, 0.1517, 0.936], ["O", 0.8832, 0.6709, 0.9645], ["O", 0.9765, 0.9915, 0.7164], ["O", 0.7097, 0.5135, 0.9192], ["Ga", 0.4812, 0.3747, 0.8534], ["Be", 0.2251, 0.3971, 0.7041], ["O", 0.0816, 0.2631, 0.6889], ["Be", 0.1151, 0.8852, 0.9062], ["Be", 0.3435, 0.5021, 0.6477], ["O", 0.6633, 0.9559, 0.8227], ["Be", 0.9402, 0.3783, 0.7113], ["O", 0.0149, 0.5118, 0.9628], ["O", 0.3387, 0.1617, 0.9642], ["O", 0.3196, 0.1296, 0.7447], ["O", 0.4655, 0.4611, 0.6332], ["Ga", 0.8286, 0.0378, 0.8492], ["Be", 0.3608, 0.416, 0.7625], ["Ga", 0.3224, 0.999, 0.6498], ["Be", 0.4973, 0.8301, 0.6449], ["O", 0.3622, 0.9222, 0.7848], ["O", 0.6537, 0.3158, 0.9646], ["O", 0.998, 0.1416, 0.8192], ["O", 0.1224, 0.8266, 0.7348], ["Ga", 0.1494, 0.6968, 0.8886], ["O", 0.9633, 0.9753, 0.6337], ["Ga", 0.454, 0.801, 0.8935], ["O", 0.0971, 0.4979, 0.7189], ["Be", 0.039, 0.6783, 0.9518], ["O", 0.8393, 0.3946, 0.8162], ["O", 0.5352, 0.6913, 0.9086], ["Ga", 0.946, 0.3992, 0.8472], ["Ga", 0.2513, 0.3158, 0.891], ["O", 0.6647, 0.828, 0.965], ["Be", 0.8252, 0.4221, 0.6577], ["O", 0.5259, 0.5172, 0.7649], ["O", 0.8165, 0.7844, 0.917], ["Ga", 0.4285, 0.1649, 0.7118], ["Ga", 0.0033, 0.3183, 0.6561], ["Be", 0.9163, 0.2133, 0.8943], ["O", 0.9688, 0.8012, 0.6776], ["O", 0.178, 0.3766, 0.6335], ["O", 0.819, 0.6963, 0.7425], ["O", 0.3084, 0.2084, 0.8651], ["O", 0.4617, 0.9617, 0.6327], ["O", 0.2839, 0.01, 0.6877], ["Be", 0.4936, 0.3229, 0.6461], ["Ga", 0.5428, 0.3467, 0.9352], ["O", 0.9633, 0.4661, 0.6339], ["Ga", 0.5129, 0.6705, 0.9484], ["O", 0.4919, 0.8337, 0.6786], ["O", 0.5535, 0.1822, 0.9157], ["O", 0.092, 0.3271, 0.9028], ["O", 0.6128, 0.6696, 0.8161], ["Be", 0.6801, 0.6958, 0.8979], ["O", 0.9625, 0.5431, 0.8727], ["O", 0.1872, 0.8135, 0.9653], ["O", 0.844, 0.2689, 0.9179], ["O", 0.5136, 0.5057, 0.9633], ["O", 0.8473, 0.6916, 0.633], ["O", 0.3485, 0.5144, 0.6827], ["O", 0.6861, 0.6894, 0.6868], ["O", 0.864, 0.8773, 0.8384], ["O", 0.3559, 0.6872, 0.9642], ["O", 0.321, 0.3996, 0.7959], ["Be", 0.7318, 0.7186, 0.8394], ["O", 0.6267, 0.8321, 0.7252], ["O", 0.1351, 0.0273, 0.9179], ["O", 0.4614, 0.0605, 0.8462], ["O", 0.4838, 0.2985, 0.6798], ["O", 0.3769, 0.6664, 0.6324], ["O", 0.875, 0.3384, 0.6802], ["O", 0.635, 0.3385, 0.8671], ["O", 0.8982, 0.056, 0.8912], ["Be", 0.6923, 0.3913, 0.8084], ["Ga", 0.6077, 0.1498, 0.8782], ["Ga", 0.6347, 0.9817, 0.7011], ["Be", 0.3403, 0.8338, 0.9506], ["Be", 0.9874, 0.8397, 0.6448], ["Ga", 0.0993, 0.9219, 0.7043], ["O", 0.9807, 0.0075, 0.9632], ["O", 0.3584, 0.1701, 0.6317], ["Be", 0.965, 0.1063, 0.6971], ["Ga", 0.9376, 0.9778, 0.9242], ["O", 0.2931, 0.6724, 0.8697], ["O", 0.7749, 0.5088, 0.6766], ["Ga", 0.8994, 0.4147, 0.775], ["Ga", 0.6729, 0.1656, 0.9435], ["Ga", 0.2399, 0.9949, 0.774], ["O", 0.8107, 0.0304, 0.6817], ["O", 0.063, 0.3913, 0.7762], ["O", 0.1498, 0.8617, 0.6322], ["O", 0.703, 0.6292, 0.8683], ["Be", 0.178, 0.4738, 0.7499], ["O", 0.3172, 0.8054, 0.9171], ["Be", 0.511, 0.5096, 0.8003], ["O", 0.4199, 0.7545, 0.8094], ["O", 0.3728, 0.4676, 0.865], ["Ga", 0.7931, 0.818, 0.7175]]}, "definitions": "The barrier for holes is the channel's valence edge less the insulator's, and that for electrons is the insulator's conduction edge less the channel's. By our own rule, the glass's valence edge passes over one filled level for every 20 anions, which in oxides usually puts it 0.2 to 0.7 eV under the highest, and with nitrogen can put it further. Its conduction edge passes over up to as many empty levels that are spread over fewer than ten atoms.", "run_times": ["r²SCAN and HSE06 on the channel's crystal (8 atoms): 8 s on 16 vCPUs (Intel Xeon).", "melt, quench and vibrations of the glass with PET-MAD, 6 runs (135 atoms): 3,420 to 3,479 s each on 4 vCPUs (AMD EPYC).", "r²SCAN relaxation of the glass in the DFT code, 6 runs (135 atoms): 154 to 451 s each on 16 vCPUs (AMD EPYC).", "levels of the glass in the DFT code, once with HSE06 and twice with dielectric-dependent PBE0, 6 runs (135 atoms): 289 to 646 s each on 16 vCPUs (AMD EPYC, Intel Xeon).", "melt and quench of the insulator on the channel with PET-MAD, 10 runs (306 atoms): 882 to 3,652 s each on 16 vCPUs (AMD EPYC, Intel Xeon).", "r²SCAN relaxation of the stack in the DFT code, 10 runs (402 atoms): 173 to 358 s each on 16 vCPUs (AMD EPYC, Intel Xeon)."]}